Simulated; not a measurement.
{"material": "amorphous Ti₇₀Al₃₀ oxide", "family": "amorphous high-κ oxides", "design": {"base": "Ti", "second": "Al", "second_percent": 30, "third": null, "third_percent": 0, "fourth": null, "fourth_percent": 0, "nitrogen": 0}, "nominal_atomic_percent": {"Al": 10.53, "O": 64.91, "Ti": 24.56}, "method": "One cell of this glass, which learned potentials quenched from the melt and DFT then relaxed. One cell's values scatter about the glass's. Springs kept the hot anions from pairing. So fast a quench leaves more disorder than a real glass has, and the composition may really crystallise or unmix. VASP then calculated the cells in r²SCAN+rVV10 at one k-point, without spin. A cell counts as relaxed if no force is over 0.15 eV/Å. A learned potential proposes how the ions follow a strain or a field, and directions in which it slides are pinned. That can leave one cell's modulus a fifth too high. The moduli are Voigt's averages, an upper bound. Neighbours are counted within 1.32 times the cation's usual distance to its three nearest anions, and their means are over the cations. The mean bond length averages each kind of bond's median. The formation energy is from the elements' crystals and molecules, whose runs had their own cutoff and k-meshes, with no correction. The electrons' responses are plain r²SCAN's. The spectrum is of independent electrons on a finer mesh, with the empty bands raised by HSE06's shift. Tauc's line is fitted where α is 30,000 to 200,000 per cm, and no gap is given where it ends well below the cells' lowest transitions. The index is at 633 nm, from ε∞ in a finite field, with that spectrum's dispersion.", "check_against_measurements": {"summary": "Against measurements on dense films and bulk glasses of oxides and oxynitrides, this method's mean error, and its root-mean-square error in a change, were: density 1% low and 5% (45 cases); Young's modulus 18% low and 21% (29 cases); index 1% high and 3% (34 cases); dielectric constant κ 3% low and 37% (76 cases); Tauc gap 13% low and 23% (31 cases, and 1 with no value). Over amorphous materials of all sorts, they were 1% high and 2% for 50 bond lengths, and 1% high and 13% for 53 coordination numbers. No formation energy or thermal conductivity was compared.", "properties": {"density": {"bar": "met", "least_change_taken_as_resolved": "12%"}, "Young's modulus": {"bar": "missed, with an error in a change of 21% (23% among films), against a bar of 11% and 64% for predicting no change", "least_change_taken_as_resolved": "26%"}, "refractive index": {"bar": "missed, with an error in a change of 4.1% among films, against a bar of 3.5% and 19% for predicting no change", "least_change_taken_as_resolved": "7%"}, "dielectric constant κ": {"bar": "missed, with an error in a change of 37% (45% among films), against a bar of 15% and 90% for predicting no change", "least_change_taken_as_resolved": "57%"}, "Tauc gap": {"bar": "missed, with an error in a change of 23%, against a bar of 9% and 39% for predicting no change", "least_change_taken_as_resolved": "26%"}, "mean bond length": {"bar": "missed, with an error in a change of 2.7% among films, against a bar of 2% and 22% for predicting no change", "least_change_taken_as_resolved": "4%"}, "mean coordination number": {"bar": "missed, with an error in a change of 13% (15% among films), against a bar of 10% and 69% for predicting no change", "least_change_taken_as_resolved": "17%"}}}, "atoms_in_the_cell": {"Al": 12, "O": 66, "Ti": 24}, "density_g_per_cm3": 3.771, "youngs_modulus_gpa": 145.195, "mean_coordination": 5.417, "mean_bond_length_angstrom": 1.92, "formation_energy_ev_per_atom": -3.26, "bulk_modulus_gpa": 109.804, "shear_modulus_gpa": 56.734, "failures": [], "structure_from_the_learned_potential": {"cubic_cell_side_angstrom": 10.355, "positions_angstrom": {"Al": [[3.633, 1.171, 4.398], [9.741, 8.011, 4.398], [8.332, 4.374, 5.599], [7.749, 10.112, 3.586], [2.004, 2.722, 9.885], [3.918, 6.149, 0.404], [5.758, 1.328, 1.899], [7.199, 2.642, 7.52], [5.818, 0.624, 8.935], [5.539, 3.008, 4.642], [2.737, 0.235, 8.667], [8.397, 2.705, 2.962]], "O": [[2.505, 2.172, 3.448], [4.083, 8.051, 3.454], [9.173, 10.097, 0.041], [4.38, 4.589, 9.923], [3.34, 1.72, 9.396], [3.665, 5.515, 2.099], [8.092, 6.298, 9.568], [1.731, 9.32, 9.352], [9.813, 5.313, 6.229], [0.422, 1.037, 4.866], [5.229, 1.459, 3.706], [5.296, 6.352, 5.601], [0.129, 5.162, 0.532], [5.619, 6.826, 0.591], [3.661, 7.981, 0.915], [8.017, 0.36, 5.203], [6.809, 4.143, 8.564], [4.353, 10.256, 8.018], [6.269, 8.799, 6.349], [0.885, 8.61, 5.022], [8.489, 8.082, 5.589], [6.882, 4.482, 0.798], [7.524, 5.917, 6.81], [7.541, 1.146, 2.477], [6.005, 9.161, 9.154], [1.326, 7.151, 2.172], [2.523, 6.557, 4.555], [9.964, 10.037, 7.235], [5.403, 2.303, 8.211], [7.799, 5.67, 4.399], [6.167, 1.492, 0.099], [10.235, 6.376, 4.079], [3.238, 8.027, 7.181], [1.94, 9.518, 2.173], [7.255, 8.574, 0.991], [4.17, 2.141, 5.801], [10.014, 1.952, 2.373], [9.233, 9.152, 3.078], [6.64, 8.742, 3.65], [8.939, 3.039, 7.087], [8.81, 2.812, 10.125], [9.187, 3.221, 4.455], [2.829, 10.036, 4.798], [5.119, 10.03, 1.761], [5.49, 6.832, 8.355], [6.787, 3.548, 3.334], [5.951, 6.49, 3.112], [4.76, 2.849, 1.564], [1.787, 3.362, 8.267], [6.681, 3.494, 5.967], [10.331, 7.967, 0.156], [8.731, 6.648, 1.992], [4.221, 4.376, 7.184], [2.475, 6.527, 9.718], [9.783, 4.954, 8.633], [1.148, 3.513, 5.615], [0.273, 7.523, 7.899], [4.295, 4.217, 4.142], [1.235, 4.448, 3.31], [7.291, 0.815, 7.797], [2.171, 3.555, 0.998], [8.905, 4.261, 2.12], [2.09, 0.91, 7.173], [8.362, 8.372, 8.366], [0.821, 1.458, 10.09], [1.779, 5.576, 6.904]], "Ti": [[5.795, 5.285, 7.389], [8.8, 4.63, 0.047], [1.138, 10.286, 5.974], [0.659, 2.62, 3.976], [3.285, 3.627, 2.338], [2.04, 6.938, 8.019], [5.373, 8.345, 2.038], [0.229, 3.856, 7.335], [9.669, 1.438, 0.594], [6.739, 7.587, 9.763], [0.2, 5.656, 2.24], [4.195, 6.038, 3.931], [9.003, 6.467, 7.84], [1.128, 5.402, 5.099], [6.808, 7.224, 4.918], [10.01, 9.125, 8.938], [4.958, 8.544, 7.56], [8.992, 8.346, 1.378], [2.334, 8.534, 3.688], [5.684, 3.434, 10.135], [1.907, 8.337, 0.763], [8.014, 9.79, 6.692], [7.245, 5.202, 2.582], [3.671, 2.691, 7.487]]}}, "structure_relaxed_by_dft": {"cubic_cell_side_angstrom": 10.365, "positions_angstrom": {"Al": [[3.631, 1.189, 4.424], [9.753, 8.003, 4.424], [8.345, 4.37, 5.598], [7.754, 10.1, 3.587], [1.994, 2.753, 9.893], [3.936, 6.165, 0.421], [5.75, 1.334, 1.914], [7.206, 2.651, 7.518], [5.841, 0.626, 8.946], [5.554, 3.027, 4.625], [2.739, 0.251, 8.684], [8.393, 2.711, 2.954]], "O": [[2.502, 2.179, 3.463], [4.093, 8.038, 3.468], [9.197, 10.117, 0.032], [4.386, 4.609, 9.944], [3.334, 1.757, 9.392], [3.668, 5.517, 2.107], [8.109, 6.327, 9.554], [1.731, 9.352, 9.377], [9.817, 5.341, 6.21], [0.431, 1.029, 4.875], [5.225, 1.469, 3.72], [5.288, 6.35, 5.621], [0.098, 5.185, 0.501], [5.649, 6.836, 0.621], [3.675, 7.986, 0.94], [8.044, 0.318, 5.206], [6.832, 4.153, 8.568], [4.361, 10.274, 8.051], [6.291, 8.777, 6.385], [0.89, 8.614, 5.03], [8.534, 8.046, 5.651], [6.888, 4.488, 0.775], [7.515, 5.934, 6.791], [7.539, 1.137, 2.498], [6.01, 9.175, 9.17], [1.335, 7.123, 2.136], [2.517, 6.56, 4.561], [9.971, 10.042, 7.242], [5.419, 2.309, 8.223], [7.813, 5.664, 4.391], [6.165, 1.498, 0.11], [10.248, 6.383, 4.043], [3.23, 8.027, 7.215], [1.927, 9.511, 2.184], [7.286, 8.592, 0.995], [4.167, 2.164, 5.818], [10.015, 1.958, 2.364], [9.234, 9.123, 3.098], [6.663, 8.712, 3.684], [8.934, 3.076, 7.063], [8.816, 2.809, 10.115], [9.195, 3.218, 4.447], [2.844, 10.048, 4.807], [5.154, 10.027, 1.787], [5.505, 6.847, 8.381], [6.791, 3.549, 3.315], [5.953, 6.475, 3.137], [4.744, 2.847, 1.563], [1.775, 3.378, 8.272], [6.677, 3.508, 5.965], [10.342, 7.975, 0.142], [8.712, 6.632, 1.961], [4.221, 4.395, 7.223], [2.492, 6.547, 9.74], [9.765, 4.978, 8.602], [1.136, 3.525, 5.61], [0.281, 7.542, 7.913], [4.291, 4.216, 4.145], [1.246, 4.442, 3.306], [7.305, 0.825, 7.805], [2.143, 3.577, 1.002], [8.906, 4.258, 2.108], [2.092, 0.898, 7.181], [8.372, 8.393, 8.378], [0.824, 1.472, 10.077], [1.756, 5.568, 6.911]], "Ti": [[5.798, 5.3, 7.4], [8.787, 4.639, 0.001], [1.144, 10.28, 5.985], [0.651, 2.605, 3.972], [3.271, 3.642, 2.339], [2.035, 6.923, 8.036], [5.401, 8.335, 2.053], [0.235, 3.878, 7.327], [9.684, 1.449, 0.579], [6.763, 7.607, 9.776], [0.201, 5.628, 2.227], [4.197, 6.042, 3.95], [9.014, 6.509, 7.803], [1.119, 5.408, 5.089], [6.823, 7.21, 4.963], [10.04, 9.156, 8.962], [4.958, 8.552, 7.589], [9.019, 8.331, 1.382], [2.353, 8.549, 3.698], [5.683, 3.438, 10.14], [1.916, 8.323, 0.763], [8.031, 9.781, 6.713], [7.259, 5.231, 2.564], [3.678, 2.706, 7.503]]}}, "run_times": ["melt and quench on the learned potential PET-MAD-S 1.6 (with VASP's single points, to correct its pressure), 6 runs (97 to 102 atoms): 3,220 to 7,972 s each on 4 vCPUs (AMD EPYC, Intel Xeon).", "r²SCAN+rVV10 relaxation in VASP, 6 runs (97 to 102 atoms): 790 to 5,693 s each on 16 vCPUs (AMD EPYC, Intel Xeon).", "r²SCAN response to a field in VASP, 4 runs (97 atoms): 751 to 1,903 s each on 16 vCPUs (AMD EPYC, Intel Xeon).", "r²SCAN+rVV10 force constants in VASP, 4 runs (97 atoms): 517 to 1,872 s each on 16 vCPUs (Intel Xeon).", "r²SCAN+rVV10 elastic constants in VASP, 6 runs (97 to 102 atoms): 797 to 3,746 s each on 16 vCPUs (AMD EPYC, Intel Xeon).", "HSE06 levels in VASP, 4 runs (97 atoms): 128 to 283 s each on 16 vCPUs (AMD EPYC, Intel Xeon).", "r²SCAN optical spectrum in VASP, 4 runs (97 atoms): 378 to 709 s each on 16 vCPUs (AMD EPYC, Intel Xeon).", "r²SCAN response to a field in VASP (again, by damped steps, as the Born charges had missed their sum rule) (97 atoms): 2,454 s on 16 vCPUs (AMD EPYC)."]}